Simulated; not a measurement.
{"material": "amorphous SiO₂/largely crystalline HfO₂ with an oxide layer of Ga, at 10.9×10¹⁴ cations/cm²", "family": "thinner and thicker dipole layers between amorphous silica and largely crystalline hafnia", "design": {"dopant": "Ga", "codopant": null, "share": 50, "cations": 12}, "added_cations_1e14_per_cm2": {"Ga": 10.88}, "method": "Learned potentials made this structure. NEP89 quenched the two films, and PET-MAD relaxed them, and then, with every mass set to 25 u, melted the middle of the stack at 5000 K, held it at 3200 K for 4.5 ps, cooled it to 1400 K in 9 ps and then to 100 K, and relaxed it. r²SCAN at 500 eV (PAW, Γ point, dipole correction) then relaxed it for up to 12 steps, towards 0.12 eV/Å. Atoms tagged 0 stayed where the potentials put them, and those tagged 2 moved as one body. The undoped stacks' and crystalline oxides' values were calculated beforehand in the DFT code, with the same PAW files. A threshold shift is the vacuum step of a blank, which is the same stack with a layer of HfO₂, less this stack's. The blank's layer has as many cations as this one. What HSE06 adds to the blank is taken from a blank with eight. No cell was tested for whether bonds still join the silica to the hafnia.", "check_against_measurements": "At this dose the method failed its check. With La, Al and Y, mean shifts from the blank were 0.37 V off, where predicting no shift gives 0.29, though the three came out in the measured order. From the stack with no layer, which wasn't the check's zero, they were 0.20 V off. The measured values were interpolated or scaled from other doses, and the other elements and quantities are unchecked at this one. No measured shift was compared for Ga.", "limits": "There is no silicon channel, gate metal or fixed charge, and the layer was put at the interface by hand. The potentials have no explicit long-range electrostatics. PET-MAD's energies favour large dipoles more than r²SCAN's do, so it probably exaggerates differences between layers. The slab's free faces can set its gap. The melt's height is fixed by an assumed volume for each oxide, which the added thickness mostly repeats.", "note": "This is one small glass. Its step scatters from glass to glass by 0.6 to 1.2 V, depending on the layer, so only the mean of many is a prediction. A state's shares are as the DFT code divides it among the atoms, and another division would give other shares.", "zero_of_the_shifts": "The blank only adds HfO₂ to HfO₂, which should shift nothing, yet its vacuum step lies 0.41 ± 0.05 V from that of the stack with no layer, for an unknown cause. So the zero of these shifts is unsure by about that much, and those from the blank were mostly more negative than the measured ones.", "threshold_shift_of_all_cells_V": {"mean": 0.132, "standard_error": 0.076, "cells": 128, "mean_from_the_stack_with_no_layer": 0.542}, "r2SCAN": {"vacuum_step_hafnia_less_silica_eV": -0.413, "slab_gap_eV": 3.239, "highest_filled_state_shares": {"O": 0.95, "Si": 0.0, "Hf": 0.01, "Ga": 0.04}, "lowest_empty_state_shares": {"O": 0.54, "Si": 0.25, "Hf": 0.02, "Ga": 0.2}, "threshold_shift_V": -0.985, "largest_force_left_eV_per_angstrom": 0.12, "dopants": {"Ga": {"effective_coordination_number": 4.31, "oxygen_bond_angstrom": 1.894, "share_of_its_oxygens_on_Si": 0.38, "share_of_its_oxygens_on_Hf": 0.62}}, "Si_O_Si_bridges": 39, "oxygens_on_one_Si": 17, "O_O_bonds": 0}, "structure_from_the_learned_potentials": {"cell_angstrom": [10.5, 10.5, 30.0], "elements": "O Si O O O Si Si Si Si O O Si O O Si O O Si O O O Si O O O O O Si Si Si O O O O O Si O Si O Si O O O Si Si O O O Si Si O O Si O Si O O O O O O Si O O Si O O O O O O Si Hf O O Hf O Hf O Hf O O Hf O Hf O O O O O Hf Hf Hf O O Hf O O O Hf O Hf O Hf O O O O Hf Hf Hf Hf O Hf O O O Hf O O O O O Hf O Hf O O O O Hf O O O O Hf O O O O O Hf O O Ga O Ga O O O O O Ga Ga O O O O O O Ga Ga Ga Ga O O Ga Ga O Ga O O Ga O", "tags": "000101101000011110101101111000110100010111000001100111101000011001010111222211211122221111112221221122221111221112222112212122111112211121222211111111111111111111111111111111", "positions_angstrom": [[9.705, 2.914, 5.506], [5.353, 4.503, 6.917], [2.316, 9.972, 6.03], [6.146, 4.219, 11.114], [0.91, 6.389, 7.846], [9.124, 2.643, 14.464], [4.621, 1.528, 13.62], [0.956, 6.766, 6.247], [2.238, 8.688, 11.101], [6.154, 0.969, 8.112], [7.594, 1.298, 5.944], [10.492, 2.656, 8.656], [0.578, 3.699, 7.56], [6.646, 8.479, 12.581], [5.059, 4.201, 12.34], [1.749, 7.492, 10.135], [2.339, 10.058, 10.224], [9.18, 1.547, 6.282], [6.232, 9.054, 9.767], [6.654, 5.392, 6.537], [1.043, 3.784, 12.08], [1.986, 9.029, 15.329], [1.204, 1.643, 9.034], [0.726, 0.483, 18.978], [9.041, 7.347, 13.344], [2.701, 9.318, 16.812], [9.154, 2.974, 12.836], [7.882, 5.614, 7.543], [3.874, 9.891, 6.567], [2.011, 6.292, 9.032], [8.27, 1.27, 14.751], [6.179, 6.459, 9.95], [5.508, 2.968, 6.4], [2.239, 6.101, 12.449], [10.183, 0.298, 5.933], [0.75, 9.684, 6.496], [4.953, 0.424, 5.864], [7.184, 7.706, 9.621], [9.308, 1.839, 7.881], [2.193, 4.764, 11.552], [10.214, 10.283, 10.28], [3.64, 4.052, 11.621], [0.666, 5.363, 5.424], [6.073, 1.426, 6.546], [3.725, 6.947, 6.729], [9.153, 5.271, 6.698], [5.13, 4.514, 8.538], [1.974, 4.96, 9.92], [10.341, 2.754, 11.762], [10.303, 4.247, 6.239], [4.221, 5.457, 6.272], [9.945, 3.018, 10.174], [1.039, 0.084, 9.411], [8.998, 9.762, 12.505], [6.298, 4.881, 9.645], [3.804, 10.355, 8.131], [0.371, 1.247, 12.2], [2.442, 7.147, 5.793], [4.506, 8.368, 6.492], [0.769, 9.697, 8.129], [0.193, 8.203, 6.03], [8.229, 8.294, 12.311], [5.415, 2.929, 13.252], [7.91, 7.113, 8.193], [4.909, 0.551, 9.081], [9.81, 4.175, 17.532], [7.689, 4.542, 8.764], [4.865, 0.71, 10.612], [3.37, 6.848, 8.326], [1.081, 9.082, 12.204], [8.37, 7.788, 10.746], [10.413, 10.21, 11.89], [0.864, 6.505, 24.138], [0.856, 2.503, 22.57], [0.864, 5.028, 22.754], [4.362, 1.251, 24.15], [1.443, 10.384, 14.734], [6.104, 10.158, 18.824], [2.613, 5.354, 24.57], [2.492, 9.946, 19.083], [2.621, 0.994, 20.595], [9.655, 1.252, 20.894], [6.111, 3.914, 23.044], [6.114, 0.103, 24.576], [0.86, 1.248, 24.149], [7.86, 10.282, 22.755], [8.021, 0.407, 19.164], [4.13, 5.674, 19.139], [6.009, 1.053, 20.414], [0.705, 8.054, 15.622], [6.021, 4.717, 19.2], [4.306, 2.127, 20.457], [7.862, 6.504, 24.14], [4.358, 7.752, 22.562], [0.862, 10.283, 22.748], [6.803, 0.226, 15.491], [2.61, 2.545, 24.524], [7.857, 2.504, 22.564], [9.602, 8.844, 20.797], [7.068, 7.529, 16.779], [6.114, 7.794, 24.517], [7.861, 1.253, 24.148], [4.363, 10.279, 22.761], [2.612, 3.912, 23.048], [5.174, 3.893, 16.167], [7.379, 8.418, 18.633], [2.488, 6.356, 20.867], [8.299, 3.788, 15.187], [6.112, 9.166, 23.046], [9.611, 9.169, 23.034], [4.499, 2.254, 16.946], [0.952, 2.216, 20.422], [1.06, 8.221, 18.623], [4.362, 6.499, 24.145], [2.606, 7.797, 24.515], [9.604, 2.548, 24.526], [7.858, 7.754, 22.555], [0.74, 7.322, 20.415], [2.546, 8.862, 20.801], [9.613, 5.359, 24.568], [4.361, 5.028, 22.755], [9.959, 3.718, 20.847], [9.612, 7.799, 24.505], [4.259, 7.322, 20.463], [4.358, 2.5, 22.565], [2.61, 9.165, 23.04], [1.691, 5.445, 16.548], [1.58, 3.284, 18.757], [7.227, 5.691, 17.868], [6.049, 8.923, 20.854], [7.696, 7.624, 20.453], [9.613, 0.104, 24.566], [6.112, 5.353, 24.568], [2.505, 2.434, 16.336], [6.401, 1.128, 17.246], [7.793, 2.099, 20.491], [2.607, 0.102, 24.569], [6.162, 6.321, 20.492], [7.861, 5.031, 22.752], [0.864, 7.753, 22.551], [6.109, 2.545, 24.519], [9.61, 3.916, 23.049], [4.138, 0.648, 18.573], [9.251, 6.367, 20.199], [9.445, 7.875, 15.009], [3.199, 8.134, 14.636], [3.573, 7.063, 13.186], [7.849, 3.623, 19.251], [3.738, 8.426, 11.805], [5.435, 0.221, 13.104], [3.056, 1.776, 13.453], [9.33, 6.781, 16.613], [0.683, 6.787, 17.274], [5.494, 9.568, 11.603], [0.187, 2.613, 15.053], [7.255, 6.117, 15.304], [4.918, 5.56, 13.406], [4.7, 3.181, 18.77], [8.042, 8.988, 15.623], [5.989, 3.58, 20.965], [1.768, 1.672, 14.749], [1.126, 3.738, 16.948], [4.182, 8.259, 16.898], [9.56, 4.699, 19.329], [0.814, 5.735, 19.08], [4.269, 8.531, 18.81], [9.665, 10.334, 19.698], [2.468, 4.874, 19.553], [5.087, 6.803, 16.382], [8.48, 5.009, 16.478], [2.69, 3.585, 20.942], [4.949, 1.213, 15.215], [5.595, 5.357, 15.24], [5.777, 9.246, 16.749]]}, "structure_after_r2SCAN": {"cell_angstrom": [10.5, 10.5, 30.0], "elements": "O Si O O O Si Si Si Si O O Si O O Si O O Si O O O Si O O O O O Si Si Si O O O O O Si O Si O Si O O O Si Si O O O Si Si O O Si O Si O O O O O O Si O O Si O O O O O O Si Hf O O Hf O Hf O Hf O O Hf O Hf O O O O O Hf Hf Hf O O Hf O O O Hf O Hf O Hf O O O O Hf Hf Hf Hf O Hf O O O Hf O O O O O Hf O Hf O O O O Hf O O O O Hf O O O O O Hf O O Ga O Ga O O O O O Ga Ga O O O O O O Ga Ga Ga Ga O O Ga Ga O Ga O O Ga O", "tags": "000101101000011110101101111000110100010111000001100111101000011001010111222211211122221111112221221122221111221112222112212122111112211121222211111111111111111111111111111111", "positions_angstrom": [[9.705, 2.914, 5.506], [5.353, 4.503, 6.917], [2.316, 9.972, 6.03], [6.142, 4.125, 11.056], [0.91, 6.389, 7.846], [9.003, 2.469, 14.318], [4.565, 1.34, 13.39], [0.956, 6.766, 6.247], [2.257, 8.671, 11.067], [6.154, 0.969, 8.112], [7.594, 1.298, 5.944], [10.492, 2.656, 8.656], [0.578, 3.699, 7.56], [6.654, 8.299, 12.485], [5.002, 4.076, 12.217], [1.743, 7.48, 10.12], [2.344, 10.051, 10.211], [9.18, 1.547, 6.282], [6.204, 9.01, 9.721], [6.654, 5.392, 6.537], [1.039, 3.688, 12.055], [1.854, 8.924, 15.112], [1.204, 1.643, 9.034], [0.571, 0.194, 18.614], [9.067, 7.16, 13.158], [2.59, 9.252, 16.553], [9.064, 2.905, 12.717], [7.882, 5.614, 7.543], [3.874, 9.891, 6.567], [2.011, 6.292, 9.032], [8.237, 1.054, 14.52], [6.192, 6.429, 9.969], [5.508, 2.968, 6.4], [2.241, 6.001, 12.379], [10.183, 0.298, 5.933], [0.75, 9.684, 6.496], [4.953, 0.424, 5.864], [7.178, 7.678, 9.589], [9.308, 1.839, 7.881], [2.164, 4.675, 11.481], [10.216, 10.287, 10.283], [3.604, 3.942, 11.458], [0.666, 5.363, 5.424], [6.073, 1.426, 6.546], [3.725, 6.947, 6.729], [9.153, 5.271, 6.698], [5.13, 4.514, 8.538], [1.913, 4.934, 9.871], [10.307, 2.698, 11.727], [10.303, 4.247, 6.239], [4.221, 5.457, 6.272], [9.925, 3.002, 10.152], [1.039, 0.082, 9.412], [8.998, 9.642, 12.475], [6.304, 4.856, 9.634], [3.804, 10.355, 8.131], [0.336, 1.194, 12.227], [2.442, 7.147, 5.793], [4.506, 8.368, 6.492], [0.769, 9.697, 8.129], [0.193, 8.203, 6.03], [8.246, 8.175, 12.223], [5.308, 2.782, 13.107], [7.91, 7.113, 8.193], [4.909, 0.551, 9.081], [9.674, 3.974, 17.2], [7.689, 4.542, 8.764], [4.86, 0.679, 10.609], [3.37, 6.848, 8.326], [1.088, 9.025, 12.156], [8.41, 7.787, 10.637], [10.402, 10.142, 11.891], [0.715, 6.23, 23.756], [0.706, 2.228, 22.188], [0.714, 4.753, 22.372], [4.212, 0.976, 23.768], [1.229, 10.248, 14.522], [5.978, 9.927, 18.527], [2.464, 5.08, 24.188], [2.351, 9.698, 18.748], [2.451, 0.719, 20.252], [9.509, 0.968, 20.537], [5.962, 3.639, 22.662], [5.964, -0.172, 24.195], [0.711, 0.973, 23.768], [7.71, 10.007, 22.374], [7.888, 0.188, 18.786], [3.961, 5.439, 18.738], [5.89, 0.815, 20.082], [0.664, 7.857, 15.367], [5.849, 4.465, 18.803], [4.15, 1.845, 20.125], [7.713, 6.229, 23.759], [4.209, 7.477, 22.181], [0.712, 10.008, 22.367], [6.695, 0.04, 15.178], [2.461, 2.27, 24.143], [7.708, 2.23, 22.183], [9.46, 8.574, 20.415], [6.946, 7.365, 16.461], [5.965, 7.519, 24.136], [7.712, 0.978, 23.767], [4.214, 10.004, 22.38], [2.462, 3.638, 22.667], [5.168, 3.718, 16.111], [7.264, 8.214, 18.298], [2.355, 6.065, 20.514], [8.09, 3.54, 15.03], [5.962, 8.891, 22.664], [9.462, 8.894, 22.653], [4.375, 2.015, 16.706], [0.79, 1.934, 20.044], [1.01, 7.934, 18.278], [4.213, 6.224, 23.763], [2.456, 7.522, 24.134], [9.455, 2.274, 24.144], [7.708, 7.479, 22.174], [0.622, 7.046, 20.068], [2.413, 8.576, 20.444], [9.464, 5.084, 24.186], [4.212, 4.753, 22.373], [9.757, 3.42, 20.467], [9.463, 7.525, 24.124], [4.097, 7.052, 20.085], [4.209, 2.226, 22.183], [2.461, 8.89, 22.659], [1.56, 5.179, 16.182], [1.413, 2.991, 18.37], [7.102, 5.537, 17.574], [5.92, 8.669, 20.483], [7.547, 7.333, 20.082], [9.464, -0.17, 24.184], [5.963, 5.078, 24.187], [2.457, 2.254, 15.95], [6.265, 0.929, 16.943], [7.67, 1.873, 20.111], [2.458, -0.172, 24.187], [5.996, 6.058, 20.102], [7.712, 4.757, 22.371], [0.715, 7.479, 22.17], [5.96, 2.27, 24.138], [9.461, 3.641, 22.667], [4.018, 0.42, 18.275], [9.118, 6.097, 19.866], [9.398, 7.707, 14.829], [3.16, 8.08, 14.476], [3.59, 6.945, 13.088], [7.682, 3.38, 18.841], [3.758, 8.36, 11.736], [5.568, 0.097, 12.985], [3.001, 1.442, 13.11], [9.25, 6.597, 16.372], [0.609, 6.504, 16.981], [5.525, 9.424, 11.523], [0.095, 2.478, 14.878], [7.177, 5.932, 15.008], [4.862, 5.412, 13.264], [4.462, 2.957, 18.498], [7.967, 8.814, 15.353], [5.859, 3.337, 20.582], [1.68, 1.503, 14.412], [0.958, 3.479, 16.565], [4.051, 8.112, 16.518], [9.402, 4.449, 18.978], [0.682, 5.462, 18.745], [4.146, 8.288, 18.44], [9.503, 10.063, 19.328], [2.332, 4.581, 19.167], [4.966, 6.632, 16.052], [8.345, 4.846, 16.222], [2.522, 3.306, 20.566], [4.802, 1.028, 14.974], [5.536, 5.126, 15.084], [5.661, 9.059, 16.39]]}, "run_times": ["melt and quench of 2 cells with the learned potential PET-MAD, 64 runs (174 atoms): 2,351 to 6,699 s each on 4 vCPUs (AMD EPYC, Intel Xeon).", "r²SCAN relaxation, 128 runs (174 atoms): 99 to 1,350 s each on 16 vCPUs (AMD EPYC, Intel Xeon).", "HSE06 single point, 4 runs (174 atoms): 418 to 975 s each on 16 vCPUs (AMD EPYC, Intel Xeon)."]}